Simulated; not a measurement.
{"formula": "InSiP3", "space_group": "Pnma", "property": "point defect", "of": {"defect": "Se on P's site", "site": ["P", "4c", 0.1296, 0.25, 0.1011]}, "method": {"name": "DD-RSH-CAM supercell at one k-point, with the atoms held where r²SCAN left them after a search in PBEsol, and corrected for its size", "program": "VASP 6.6.1, with our DFT code for the band gap and the permittivities, and pydefect 0.10.1 for the correction", "known_error": "Seventeen donors' levels were 0.19 eV from measured ones on average, but the six deeper than 0.1 eV were 0.4 off and the worst 1.7."}, "notes": ["Charges from +1 to −1 were calculated, in a supercell of 80 atoms whose images lie 12.2 Å apart. There, at one mean-value k-point, away from Γ, VASP relaxed twelve defect structures with PBEsol, and then, with r²SCAN, the best at each charge that the defect held. A relaxation stops, often at its first step in the second functional, once it is predicted to gain under 4 meV more in the first or 8 meV in the second, and that gain is counted. One that runs out of steps may have up to 50 meV left. The size correction (after Kumagai and Oba) uses a static permittivity of 19 to 27 by axis. Of two sites it is on the one that is lowest at a charge of +1, by 0.28 eV in PBEsol. Its other charges were started only there, and on another site its levels may differ.", "Only the nearest neighbours are listed, so longer bonds may be left out.", "A shallow level's depth isn't the hybrid's own, since the model takes its mass and permittivity from the study in r²SCAN."], "caution": "The crystal's structure or ground state is in some doubt; see the notes after the results.", "structure": {"cell": {"a": 6.124, "b": 10.182, "c": 6.58}, "sites": [["In", "4a", 0, 0, 0], ["Si", "4c", 0.0005, 0.25, 0.4199], ["P", "4c", 0.1296, 0.25, 0.1011], ["P", "8d", 0.0968, 0.0665, 0.5927]], "relaxed_in": "r²SCAN", "starting_structure": "a calculated one from the Alexandria database"}, "values": {"host_band_gap_eV": 0.46, "stable_charges": [1, 0], "transition_levels": [{"charges": "+1/0", "above_valence_band_eV": 0.45, "below_conduction_band_eV": 0.01, "kind": "shallow donor"}]}, "ground_state": {"method": "r²SCAN", "program": "our DFT code", "energy_above_hull_meV_per_atom": 19, "magnetic_order": "none"}, "notes_on_the_results": {"notes": ["VASP then ran DD-RSH-CAM on three of the defect's structures and on the perfect cell, with the atoms held. Those are the states that were stable in r²SCAN or might become so, and the hybrid hasn't tested any other charge. The valence-band top is the perfect cell's highest level, moved by r²SCAN's step from its k-point to the true top, and the gap of 0.5 eV is DD-RSH-CAM's by our DFT code. DD-RSH-CAM's share of exact exchange falls from 100% at short range to 8% at long range, which is the inverse of the crystal's electronic permittivity, and is half way between at 0.4 Å.", "As the Fermi level rises through the gap, the defect's charge goes from +1 to 0. (+1/0) is shallow: no deeper state of its electron was found, and a hydrogen-like model with a calculated band mass of 0.41 free-electron masses binds it by roughly 0.01 eV. No negative state was found to be stable in the gap (though the crossing (+1/−1) lies only 0.10 eV inside the conduction band).", "Counting from the valence-band top, the study from r²SCAN's energies, in HSE06's gap of 0.5 eV, has (+1/0) shallow, about 0.01 eV from the conduction-band bottom by a hydrogen-like model.", "At a charge of +1, it has 2 Si at 2.36 to 2.39 Å, where P had 2 Si at 2.24 to 2.28 Å.", "In DD-RSH-CAM some of the charge is in a band at a charge of 0, so that state is left out.", "At a charge of −1 the extra electrons spread widely from each of the search's usual starting structures that settled in PBEsol, whose conduction band lies too low. So four distorted starting structures were relaxed again at a k-point where that band lies 0.32 eV higher. The lowest structure that kept those electrons localised was relaxed in r²SCAN at the usual k-point, and kept them there too.", "These further numbers aren't settled. A state at a charge of 0 isn't counted, since some of the charge is in a band. If it is counted, then by DD-RSH-CAM's own states, at +1, 0 and −1, (+1/0) lies 0.12 eV inside the conduction band. The energy of so spread an electron depends on the cell. At its one k-point, the perfect crystal's lowest empty level lies 0.35 eV above the conduction-band bottom, and the electron gains up to 0.12 eV by exchange with itself.", "The remaining notes are on the crystal's structure and ground state.", "In r²SCAN, a gap as narrow as this crystal's is often half the real one, or less."]}, "run_times": {"this_property": ["Our DFT code, r²SCAN DFPT permittivity and Born charges with their ground state (20 atoms, 90 k-points, 360-point k-mesh for the density and further k-points of its own for the field's response): 69 s on 16 vCPUs (AMD EPYC).", "Our DFT code, RPA@r²SCAN dielectric matrix at one q-point with its ground state (20 atoms, 2 k-points, 1,712 empty bands, 150 eV screening cutoff): 46 s on 16 vCPUs (AMD EPYC).", "Our DFT code, DD-RSH-CAM single point (20 atoms, 54 k-points): 37 s on 32 vCPUs (AMD EPYC).", "Our DFT code, DD-RSH-CAM's screened stand-in single point with band energies, 3 runs (20 atoms, 54 k-points): from 90 s (bands at 2 k-points) to 3.2 min (bands at 14 k-points) on 32 vCPUs, summing to 7.7 min.", "Our DFT code, r²SCAN single point (20 atoms, 24 k-points): 14 s on 4 vCPUs (Intel Xeon).", "Our DFT code, HSE06 single point with band energies, 3 runs (20 atoms, 54 k-points): from 1.9 min (bands at 2 k-points) to 6.5 min (bands at 14 k-points) on 32 vCPUs (Intel Xeon), summing to 13 min.", "Our DFT code, r²SCAN single point with band energies (20 atoms, 75 k-points, bands at 4 k-points): 19 s on 4 vCPUs (Intel Xeon).", "Our DFT code, r²SCAN DFPT Γ-point phonons, permittivity and Born charges with their ground state (20 atoms, 90 k-points, 360-point k-mesh for the density and further k-points of its own for the field's response): 3.6 min on 16 vCPUs (Intel Xeon).", "pydefect, finite-size charge corrections, 14 runs: 2 to 3 s each on 4 vCPUs, summing to 30 s.", "Its runs, timed or not, include those on the perfect crystal, and the semilocal search for the defect's structures."]}}